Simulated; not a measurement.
{"formula": "CaMg2CrN4", "space_group": "Pmn2_1", "property": "Bader charges", "method": {"name": "r²SCAN, with Bader's analysis of the density", "program": "our DFT code", "known_error": "In our tests on over 100 crystals, our DFT code's and VASP's mean charges of an element differed by 0.01 e in the median, and by about 0.3 e at most, in perchlorates, where our DFT code's match a calculation with all the electrons."}, "notes": ["Sites are numbered by element in the order of the structure's list, and are given only where an element's atoms differ by 0.05 e or more.", "A Bader charge is not an oxidation state: in a salt it's usually smaller, and in an alloy it also counts how the atoms share the space.", "Our own script averages the atoms' charges, and gives any maximum of the density on a bond between two like atoms of a non-metal or metalloid to those atoms.", "The remaining notes are on the crystal's structure and ground state.", "The gap in r²SCAN is typically 20 to 30% too narrow, by our tests."], "structure": {"cell": {"a": 7.018, "b": 5.681, "c": 5.235}, "sites": [["Ca", "2a", 0, 0.1529, 0], ["Mg", "4b", 0.2442, 0.3312, 0.4818], ["Cr", "2a", 0, 0.8096, 0.4691], ["N", "2a", 0, 0.1183, 0.5249], ["N", "2a", 0, 0.7686, 0.1426], ["N", "4b", 0.202, 0.6775, 0.5906]], "relaxed_in": "r²SCAN", "starting_structure": "a calculated one from the Alexandria database"}, "values": {"mean_charges_e": {"Ca": 1.5, "Mg": 1.7, "Cr": 1.85, "N": -1.69}, "charges_of_unlike_sites_e": {"N1": -1.75, "N2": -1.65, "N3": -1.67}, "mean_basin_volumes_Å3": {"Ca": 12.8, "Mg": 5.4, "Cr": 7.7, "N": 18.3}}, "ground_state": {"method": "r²SCAN", "program": "our DFT code", "energy_above_hull_meV_per_atom": 24, "magnetic_order": "none"}, "run_times": {"this_property": ["Our DFT code, r²SCAN single point with Bader charges (16 atoms, 200 k-points): 34 s on 4 vCPUs (AMD EPYC)."]}}